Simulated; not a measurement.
{"formula": "Y6SnTe3S2", "space_group": "C2/m", "property": "Bader charges", "method": {"name": "r²SCAN+rVV10, with Bader's analysis of the density", "program": "our DFT code", "known_error": "In our tests on over 100 crystals, our DFT code's and VASP's mean charges of an element differed by 0.01 e in the median, and by about 0.3 e at most, in perchlorates, where our DFT code's match a calculation with all the electrons."}, "notes": ["A Bader charge is not an oxidation state: in a salt it's usually smaller, and in an alloy it also counts how the atoms share the space.", "Our own script averages the atoms' charges, and gives any maximum of the density on a bond between two like atoms of a non-metal or metalloid to those atoms.", "Electrons between the atoms, as in an electride, count as an atom's unless the density has a maximum there.", "The values leave out spin–orbit coupling."], "values": {"mean_charges_e": {"Y": 1.67, "Sn": -2.11, "Te": -1.46, "S": -1.77}, "mean_basin_volumes_Å3": {"Y": 16.7, "Sn": 39.6, "Te": 39.8, "S": 28.9}}, "structure": {"cell": {"a": 7.215, "b": 12.472, "c": 7.442, "beta": 108.81}, "sites": [["Y", "4i", 0.2784, 0, 0.7866], ["Y", "8j", 0.2469, 0.1744, 0.2184], ["Sn", "2a", 0, 0, 0], ["Te", "2d", 0, 0.5, 0.5], ["Te", "4h", 0, 0.1614, 0.5], ["S", "4g", 0, 0.3322, 0]], "relaxed_in": "r²SCAN+rVV10", "starting_structure": "a calculated one from the Alexandria database"}, "ground_state": {"method": "r²SCAN+rVV10", "program": "our DFT code", "energy_above_hull_meV_per_atom": 47, "magnetic_order": "none"}, "run_times": {"this_property": ["Our DFT code, r²SCAN+rVV10 single point with Bader charges (12 atoms, 288 k-points): 18 s on 16 vCPUs (AMD EPYC)."]}}